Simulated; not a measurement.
{"formula": "MgBeSn2As4", "space_group": "I-4", "property": "large polarons", "method": {"name": "r²SCAN+rVV10, by Fröhlich's model and Feynman's solution of it, from the band masses, the Born charges and the vibrations at Γ, with the response to a field in r²SCAN", "program": "dft", "known_error": "In our tests on six simple semiconductors and halides, the electrons' coupling lay within 20% of the value that follows from measurements in five (listed by Devreese, arXiv:cond-mat/0004497) and was half of it in CuCl (whose measured phonon we took from memory), and holes, edges of d or f bands and compounds of Pb, Bi or Po weren't tested."}, "notes": ["Spin–orbit coupling is left out. Where an edge is made of the levels of Sn or As, other than s levels, it can change that carrier's mass severalfold, and the other values change with the mass.", "Masses are in electron masses, at the polar phonons' energy from each band edge, and α is the Fröhlich coupling. The model leaves out short-range forces, which can trap a carrier whatever its α.", "Here k is in the reciprocal vectors of the cell that is given.", "The remaining notes are on the crystal's structure and ground state.", "With spin–orbit coupling a gap in r²SCAN+rVV10 is usually too narrow, so it needn't be nearer the real one than the gap without."], "caution": "Some of these results are doubtful; see the notes after them.", "values": {"electron_frohlich_coupling": null, "electron_polaron_binding_meV": null, "electron_polaron_mass_m_e": null, "hole_frohlich_coupling": 0.193, "hole_polaron_binding_meV": 6.1, "hole_polaron_mass_m_e": 0.34, "mean_longitudinal_polar_phonon_meV": 32}, "structure": {"cell": {"a": 5.787, "c": 11.729}, "sites": [["Mg", "2a", 0, 0, 0], ["Be", "2c", 0, 0.5, 0.25], ["Sn", "2b", 0, 0, 0.5], ["Sn", "2d", 0, 0.5, 0.75], ["As", "8g", 0.2217, 0.273, 0.1341]], "relaxed_in": "r²SCAN+rVV10", "starting_structure": "a calculated one from the Open Quantum Materials Database"}, "ground_state": {"method": "r²SCAN+rVV10", "program": "dft", "energy_above_hull_meV_per_atom": 23, "magnetic_order": "none"}, "notes_on_the_results": {"notes": ["ε∞ is 10.96 and ε₀ is 13.1, and 1/ε∞ − 1/ε₀, as a mean over directions, is 0.0149. The longitudinal polar modes that screen most lie between 13 and 56 meV. One mean stands for them only roughly.", "Electrons, at Γ: the conductivity mass is 0.099, and α uses ⟨√m⟩² = 0.10. Summed over the polar modes, α is 0.10, and with a mean phonon of 32 meV the length √(ħ/2mω) is 34.8 Å. The polaron is bound by 3.2 meV, and its mass is 0.10. None of these numbers for the electrons counts as a value, since in r²SCAN+rVV10 another valley at the zone-boundary point k = (0.5, 0.5, 0), or a flat stretch of the band, lies within 0.05 eV of their edge, and the model leaves that out.", "Holes, at Γ: the conductivity mass is 0.32, and α uses ⟨√m⟩² = 0.36, over 2 bands. Summed over the polar modes, α is 0.19, and with a mean phonon of 32 meV the length √(ħ/2mω) is 18.3 Å. The polaron is bound by 6.1 meV, and its mass is 0.34. With the band's anisotropy, the coupling is taken to add to the polaron's mass as α = 0.22 would in a round band. By direction and band, the masses run from about 0.070 to 1.9 or more, so one mass stands for them only roughly.", "With so narrow a calculated gap, ε∞ and a light band's mass can be far off, and the polarons' values with them.", "The remaining notes are on the crystal's structure and ground state.", "At its size, the gap in r²SCAN+rVV10 is typically 20 to 40% too narrow, by our tests, and can be under half the real one."]}, "run_times": {"this_property": ["r²SCAN+rVV10 finite-difference Γ-point phonons with their ground state (8 atoms, 128 k-points): 84 s on 16 vCPUs (AMD EPYC).", "r²SCAN DFPT permittivity and Born charges with their ground state (8 atoms, 128 k-points, 9×9×9 k-mesh for the density and further k-points of its own for the field's response): 2.8 min on 4 vCPUs (AMD EPYC 9R45).", "r²SCAN+rVV10 single point with band energies, 3 runs (8 atoms, 128 k-points): from 9 s (bands at 5 k-points) to 15 s (bands at 49 k-points) on 4 vCPUs (AMD EPYC), summing to 35 s.", "Together these used 36 vCPU-minutes."]}}